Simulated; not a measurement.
{"formula": "HoTmO2(CN2)", "space_group": "P3m1", "property": "effective masses", "method": {"name": "r²SCAN without spin–orbit coupling or phonons, as the bare bands' conductivity masses, averaged over each edge's carriers at 300 K", "program": "Our DFT code and BoltzTraP2 26.3.1", "known_error": "We have no test with 4f electrons in the core, and in our tests against HSE06 with spin–orbit coupling, r²SCAN's mean masses were 8% off for the electrons of 12 semiconductors and 13% off for the holes of nine, which were mostly too light."}, "notes": ["A carrier's mass is the harmonic mean over directions.", "The distance to the next band is the least at one k-point, among the states within 0.1 eV of the edge.", "Real 4f levels, which are left out, can lie within the gap, and then take the place of a band edge.", "The remaining notes are on the crystal's structure and ground state.", "Ho and Tm are calculated as trivalent, with their 4f electrons held in the core, so those moments and levels are left out. Their PAW files are pslibrary's, regenerated with an added f projector that was set by agreement with VASP.", "Tm's empty 4f level may really lie below the conduction band, and narrow the gap.", "The gap in r²SCAN is usually too narrow, unless a real 4f level lies inside it."], "structure": {"cell": {"a": 3.654, "c": 8.107}, "sites": [["Ho", "1a", 0, 0, 0], ["Tm", "1b", "1/3", "2/3", 0.3524], ["C", "1c", "2/3", "1/3", 0.6751], ["O", "1a", 0, 0, 0.281], ["O", "1b", "1/3", "2/3", 0.0761], ["N", "1c", "2/3", "1/3", 0.5239], ["N", "1c", "2/3", "1/3", 0.8265]], "relaxed_in": "r²SCAN", "starting_structure": "a calculated one from the Open Quantum Materials Database"}, "values": {"electron_mass_mₑ": 0.7, "electron_masses_by_direction_mₑ": {"in the ab plane": 0.58, "along c": 1.2}, "electron_density_of_states_mass_mₑ": 0.72, "effective_density_of_conduction_states_at_300_K_per_cm3": 1.5e+19, "conduction_bottom_at": "Γ", "distance_to_the_next_conduction_band_eV": 1.21, "hole_mass_mₑ": 2.9, "hole_masses_by_direction_mₑ": {"in the ab plane": 2.6, "along c": 3.7}, "hole_density_of_states_mass_mₑ": 8.0, "effective_density_of_valence_states_at_300_K_per_cm3": 5.7e+20, "valence_top_at": "Γ", "distance_to_the_next_valence_band_eV": 0.0}, "ground_state": {"method": "r²SCAN", "program": "our DFT code", "energy_above_hull_meV_per_atom": 1, "magnetic_order_without_4f_moments": "none"}, "run_times": {"this_property": ["Our DFT code, r²SCAN single point with band energies, 6 runs (7 atoms, 144 k-points): from 9 s (bands at 1 k-point) to 39 s (bands at 320 k-points) on 4 vCPUs (Intel Xeon), summing to 1.8 min.", "BoltzTraP2, band interpolation and Boltzmann transport (7 atoms, 3 bands, 557 irreducible k-points): 7 s on 4 vCPUs (AMD EPYC).", "Together these used 7.8 vCPU-minutes."]}}